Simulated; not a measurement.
{"material": "amorphous Al₀.₅Si₀.₅O₁.₅N₀.₁₇ on GaN", "family": "amorphous insulators on GaN and silicon carbide", "design": {"channel": "GaN", "host": "Al", "guest": "Si", "share": 0.5, "nitrogen": 0.1}, "what": "one periodic stack of amorphous Al₀.₅Si₀.₅O₁.₅N₀.₁₇ and GaN(0001), with two interfaces", "formula": "Al24Ga120H18N128O81Si24", "method": "Quenched from the melt with the learned potential PET-MAD, and partly relaxed in r²SCAN with the channel's inner planes held. The barriers use this stack's line-up, HSE06 edges for the channel, and dielectric-dependent PBE0 edges for the vibrating glass. The channel is two mirrored halves, whose backs are capped with hydrogen and face each other across a gap.", "check_against_measurements": {"summary": "Barriers for holes were compared with 18 photoemission values from three groups, mostly of simple oxides on GaN. A change of insulator within one group's values was 0.63 eV off, against 1.03 eV for predicting no change, but among the metal oxides alone it was hardly better than predicting no change. Barriers for electrons failed the same check (1.6 eV off, no better than no change), and oxynitrides, the interface's own dipole and the other properties are unchecked.", "properties": {"barrier for holes": {"bar": "missed, with an error in a change of 0.63 eV, where 0.5 was allowed and predicting no change gives 1.03", "least_change_taken_as_resolved": "0.65 eV"}}, "failed": {"barrier for electrons": "an error in a change of 1.63 eV, against a bar of 0.50 and 1.60 for predicting no change"}}, "known_limit": "Against 12 measured cases on GaN and SiC, ten of this method's conduction edges were within about 0.8 eV, as often high as low. MgO's was about 3 eV too low, and that of an oxide of Al and Ti 1.5 eV too high. So a change in the barrier for electrons between insulators was no better than predicting none.", "caveats": ["By our own rule, a cell is partly crystallised if its cations' strongest Bragg peak is over half a perfect crystal's. Glassy ones have 0.15 to 0.4 of it, and some lie between.", "The hybrid's gaps of these glasses can miss those of real films by about 2 eV either way. Silica's is 9.9 eV against a measured 8.9 (Afanas'ev and Stesmans, 2000), and MgO's barriers on GaN are 2.3 eV for holes and 0.1 for electrons, against a measured 1.2 and 2.8 (Supardan and colleagues, 2019)."], "against_photoemission": "This very pair wasn't compared. In the check's Al₂O₃ on GaN, the insulator's conduction edge over the channel's valence edge is 0.13 eV above the median of 3 series of measurements (whose values span 0.8 eV), and the barrier for holes is within 0.1 eV of the median of 2 series of measurements (whose values span 0.8 eV). In the check's Al₀.₆₄Ti₀.₃₆O₁.₆₈ on GaN, the insulator's conduction edge over the channel's valence edge is 1.55 eV above one group's measured value, and the barrier for holes is 0.66 eV above one group's measured value. In the check's SiO₂ on GaN, the barrier for holes is within 0.1 eV of the median of 2 series of measurements (whose values span 1.2 eV). Nitrogen moves the valence edge, and this design may miss by another amount.", "quench_ps": 13.8, "partly_crystallised": false, "strongest_bragg_peak_of_the_cations": 0.148, "barriers_ev": {"electrons": 3.109, "holes": 1.225}, "r2scan_gap_at_one_k_point_ev": 1.273, "largest_force_left_ev_angstrom": 0.058, "structure_from_learned_potential": {"lattice_angstrom": [[9.567, 5.524, 0.0], [-9.567, 5.524, 0.0], [0.0, 0.0, 46.533]], "sites_fractional": [["Ga", 0.992, 0.4966, 0.6035], ["Ga", 0.1686, 0.8392, 0.6048], ["Ga", 0.9987, 0.0033, 0.5996], ["Ga", 0.164, 0.3451, 0.6024], ["Ga", 0.3386, 0.6589, 0.6064], ["Ga", 0.3341, 0.1715, 0.602], ["Ga", 0.4975, 0.4979, 0.6007], ["Ga", 0.6601, 0.8313, 0.6017], ["Ga", 0.5027, 0.0005, 0.6018], ["Ga", 0.6634, 0.3322, 0.6014], ["Ga", 0.8335, 0.6723, 0.603], ["Ga", 0.8323, 0.1704, 0.6032], ["N", 0.1692, 0.6689, 0.5932], ["N", 0.3342, 0.0018, 0.59], ["N", 0.1648, 0.1735, 0.5896], ["N", 0.3344, 0.4992, 0.5875], ["N", 0.4953, 0.8299, 0.5883], ["N", 0.4977, 0.334, 0.5871], ["N", 0.6647, 0.6671, 0.5893], ["N", 0.8306, 0.0005, 0.5886], ["N", 0.6673, 0.1681, 0.5882], ["N", 0.8298, 0.5043, 0.5896], ["N", 0.0038, 0.8365, 0.5889], ["N", 0.994, 0.3325, 0.588], ["Ga", 0.1681, 0.6672, 0.5489], ["Ga", 0.3335, 0.9999, 0.5475], ["Ga", 0.1671, 0.1688, 0.5471], ["Ga", 0.3335, 0.5005, 0.5466], ["Ga", 0.4989, 0.832, 0.5471], ["Ga", 0.4997, 0.3334, 0.5462], ["Ga", 0.6664, 0.6668, 0.547], ["Ga", 0.8325, 0.0005, 0.5468], ["Ga", 0.6671, 0.1667, 0.5468], ["Ga", 0.833, 0.5005, 0.5474], ["Ga", 0.0009, 0.8331, 0.5469], ["Ga", 0.9989, 0.3327, 0.5468], ["N", 0.0, 0.5, 0.5334], ["N", 0.1667, 0.8333, 0.5334], ["N", 0.0, 0.0, 0.5334], ["N", 0.1667, 0.3333, 0.5334], ["N", 0.3333, 0.6667, 0.5334], ["N", 0.3333, 0.1667, 0.5334], ["N", 0.5, 0.5, 0.5334], ["N", 0.6667, 0.8333, 0.5334], ["N", 0.5, 0.0, 0.5334], ["N", 0.6667, 0.3333, 0.5334], ["N", 0.8333, 0.6667, 0.5334], ["N", 0.8333, 0.1667, 0.5334], ["Ga", 0.0, 0.5, 0.4913], ["Ga", 0.1667, 0.8333, 0.4913], ["Ga", 0.0, 0.0, 0.4913], ["Ga", 0.1667, 0.3333, 0.4913], ["Ga", 0.3333, 0.6667, 0.4913], ["Ga", 0.3333, 0.1667, 0.4913], ["Ga", 0.5, 0.5, 0.4913], ["Ga", 0.6667, 0.8333, 0.4913], ["Ga", 0.5, 0.0, 0.4913], ["Ga", 0.6667, 0.3333, 0.4913], ["Ga", 0.8333, 0.6667, 0.4913], ["Ga", 0.8333, 0.1667, 0.4913], ["N", 0.1667, 0.6667, 0.4776], ["N", 0.3333, 1.0, 0.4776], ["N", 0.1667, 0.1667, 0.4776], ["N", 0.3333, 0.5, 0.4776], ["N", 0.5, 0.8333, 0.4776], ["N", 0.5, 0.3333, 0.4776], ["N", 0.6667, 0.6667, 0.4776], ["N", 0.8333, 1.0, 0.4776], ["N", 0.6667, 0.1667, 0.4776], ["N", 0.8333, 0.5, 0.4776], ["N", 0.0, 0.8333, 0.4776], ["N", 1.0, 0.3333, 0.4776], ["Ga", 0.1667, 0.6667, 0.4355], ["Ga", 0.3333, 1.0, 0.4355], ["Ga", 0.1667, 0.1667, 0.4355], ["Ga", 0.3333, 0.5, 0.4355], ["Ga", 0.5, 0.8333, 0.4355], ["Ga", 0.5, 0.3333, 0.4355], ["Ga", 0.6667, 0.6667, 0.4355], ["Ga", 0.8333, 1.0, 0.4355], ["Ga", 0.6667, 0.1667, 0.4355], ["Ga", 0.8333, 0.5, 0.4355], ["Ga", 0.0, 0.8333, 0.4355], ["Ga", 1.0, 0.3333, 0.4355], ["N", 0.0, 0.5, 0.4218], ["N", 0.1667, 0.8333, 0.4218], ["N", 0.0, 0.0, 0.4218], ["N", 0.1667, 0.3333, 0.4218], ["N", 0.3333, 0.6667, 0.4218], ["N", 0.3333, 0.1667, 0.4218], ["N", 0.5, 0.5, 0.4218], ["N", 0.6667, 0.8333, 0.4218], ["N", 0.5, 0.0, 0.4218], ["N", 0.6667, 0.3333, 0.4218], ["N", 0.8333, 0.6667, 0.4218], ["N", 0.8333, 0.1667, 0.4218], ["Ga", 0.0, 0.5, 0.3797], ["Ga", 0.1667, 0.8333, 0.3797], ["Ga", 0.0, 0.0, 0.3797], ["Ga", 0.1667, 0.3333, 0.3797], ["Ga", 0.3333, 0.6667, 0.3797], ["Ga", 0.3333, 0.1667, 0.3797], ["Ga", 0.5, 0.5, 0.3797], ["Ga", 0.6667, 0.8333, 0.3797], ["Ga", 0.5, 0.0, 0.3797], ["Ga", 0.6667, 0.3333, 0.3797], ["Ga", 0.8333, 0.6667, 0.3797], ["Ga", 0.8333, 0.1667, 0.3797], ["N", 0.1667, 0.6667, 0.366], ["N", 0.3333, 1.0, 0.366], ["N", 0.1667, 0.1667, 0.366], ["N", 0.3333, 0.5, 0.366], ["N", 0.5, 0.8333, 0.366], ["N", 0.5, 0.3333, 0.366], ["N", 0.6667, 0.6667, 0.366], ["N", 0.8333, 1.0, 0.366], ["N", 0.6667, 0.1667, 0.366], ["N", 0.8333, 0.5, 0.366], ["N", 0.0, 0.8333, 0.366], ["N", 1.0, 0.3333, 0.366], ["H", 0.3333, 1.0, 0.344], ["H", 0.1667, 0.1667, 0.344], ["H", 0.3333, 0.5, 0.344], ["H", 0.5, 0.8333, 0.344], ["H", 0.6667, 0.6667, 0.344], ["H", 0.6667, 0.1667, 0.344], ["H", 0.8333, 0.5, 0.344], ["H", 0.0, 0.8333, 0.344], ["H", 1.0, 0.3333, 0.344], ["Ga", 0.0033, 0.5045, 0.0004], ["Ga", 0.1739, 0.8288, 0.9966], ["Ga", 0.0065, 0.9983, 0.9983], ["Ga", 0.1699, 0.3321, 0.9976], ["Ga", 0.3422, 0.6685, 0.9975], ["Ga", 0.3369, 0.1686, 0.9996], ["Ga", 0.5009, 0.4949, 0.0013], ["Ga", 0.6697, 0.8304, 0.0021], ["Ga", 0.4995, 0.0042, 0.9983], ["Ga", 0.6733, 0.3356, 0.0014], ["Ga", 0.8372, 0.6655, 0.0029], ["Ga", 0.8363, 0.1664, 0.0072], ["N", 0.1744, 0.6631, 0.0132], ["N", 0.3337, 0.0015, 0.0135], ["N", 0.1687, 0.1658, 0.013], ["N", 0.3345, 0.4997, 0.0131], ["N", 0.5042, 0.8376, 0.0123], ["N", 0.5039, 0.3295, 0.0144], ["N", 0.668, 0.6627, 0.015], ["N", 0.8375, 0.999, 0.0138], ["N", 0.6696, 0.1663, 0.0144], ["N", 0.8393, 0.5021, 0.0159], ["N", 0.0069, 0.8319, 0.0133], ["N", 0.0029, 0.3356, 0.0128], ["Ga", 0.1685, 0.6674, 0.0551], ["Ga", 0.3325, 1.0, 0.0551], ["Ga", 0.1672, 0.1665, 0.0551], ["Ga", 0.333, 0.5004, 0.0551], ["Ga", 0.4992, 0.8338, 0.0551], ["Ga", 0.4998, 0.3321, 0.0561], ["Ga", 0.6666, 0.6652, 0.0566], ["Ga", 0.8344, 0.9984, 0.0566], ["Ga", 0.665, 0.1662, 0.0566], ["Ga", 0.8345, 0.5004, 0.0569], ["Ga", 0.0024, 0.8337, 0.0553], ["Ga", 0.0028, 0.336, 0.0561], ["N", 0.0, 0.5, 0.0696], ["N", 0.1667, 0.8333, 0.0696], ["N", 0.0, 0.0, 0.0696], ["N", 0.1667, 0.3333, 0.0696], ["N", 0.3333, 0.6667, 0.0696], ["N", 0.3333, 0.1667, 0.0696], ["N", 0.5, 0.5, 0.0696], ["N", 0.6667, 0.8333, 0.0696], ["N", 0.5, 0.0, 0.0696], ["N", 0.6667, 0.3333, 0.0696], ["N", 0.8333, 0.6667, 0.0696], ["N", 0.8333, 0.1667, 0.0696], ["Ga", 0.0, 0.5, 0.1116], ["Ga", 0.1667, 0.8333, 0.1116], ["Ga", 0.0, 0.0, 0.1116], ["Ga", 0.1667, 0.3333, 0.1116], ["Ga", 0.3333, 0.6667, 0.1116], ["Ga", 0.3333, 0.1667, 0.1116], ["Ga", 0.5, 0.5, 0.1116], ["Ga", 0.6667, 0.8333, 0.1116], ["Ga", 0.5, 0.0, 0.1116], ["Ga", 0.6667, 0.3333, 0.1116], ["Ga", 0.8333, 0.6667, 0.1116], ["Ga", 0.8333, 0.1667, 0.1116], ["N", 0.1667, 0.6667, 0.1254], ["N", 0.3333, 1.0, 0.1254], ["N", 0.1667, 0.1667, 0.1254], ["N", 0.3333, 0.5, 0.1254], ["N", 0.5, 0.8333, 0.1254], ["N", 0.5, 0.3333, 0.1254], ["N", 0.6667, 0.6667, 0.1254], ["N", 0.8333, 1.0, 0.1254], ["N", 0.6667, 0.1667, 0.1254], ["N", 0.8333, 0.5, 0.1254], ["N", 0.0, 0.8333, 0.1254], ["N", 1.0, 0.3333, 0.1254], ["Ga", 0.1667, 0.6667, 0.1674], ["Ga", 0.3333, 1.0, 0.1674], ["Ga", 0.1667, 0.1667, 0.1674], ["Ga", 0.3333, 0.5, 0.1674], ["Ga", 0.5, 0.8333, 0.1674], ["Ga", 0.5, 0.3333, 0.1674], ["Ga", 0.6667, 0.6667, 0.1674], ["Ga", 0.8333, 1.0, 0.1674], ["Ga", 0.6667, 0.1667, 0.1674], ["Ga", 0.8333, 0.5, 0.1674], ["Ga", 0.0, 0.8333, 0.1674], ["Ga", 1.0, 0.3333, 0.1674], ["N", 0.0, 0.5, 0.1812], ["N", 0.1667, 0.8333, 0.1812], ["N", 0.0, 0.0, 0.1812], ["N", 0.1667, 0.3333, 0.1812], ["N", 0.3333, 0.6667, 0.1812], ["N", 0.3333, 0.1667, 0.1812], ["N", 0.5, 0.5, 0.1812], ["N", 0.6667, 0.8333, 0.1812], ["N", 0.5, 0.0, 0.1812], ["N", 0.6667, 0.3333, 0.1812], ["N", 0.8333, 0.6667, 0.1812], ["N", 0.8333, 0.1667, 0.1812], ["Ga", 0.0, 0.5, 0.2233], ["Ga", 0.1667, 0.8333, 0.2233], ["Ga", 0.0, 0.0, 0.2233], ["Ga", 0.1667, 0.3333, 0.2233], ["Ga", 0.3333, 0.6667, 0.2233], ["Ga", 0.3333, 0.1667, 0.2233], ["Ga", 0.5, 0.5, 0.2233], ["Ga", 0.6667, 0.8333, 0.2233], ["Ga", 0.5, 0.0, 0.2233], ["Ga", 0.6667, 0.3333, 0.2233], ["Ga", 0.8333, 0.6667, 0.2233], ["Ga", 0.8333, 0.1667, 0.2233], ["N", 0.1667, 0.6667, 0.237], ["N", 0.3333, 1.0, 0.237], ["N", 0.1667, 0.1667, 0.237], ["N", 0.3333, 0.5, 0.237], ["N", 0.5, 0.8333, 0.237], ["N", 0.5, 0.3333, 0.237], ["N", 0.6667, 0.6667, 0.237], ["N", 0.8333, 1.0, 0.237], ["N", 0.6667, 0.1667, 0.237], ["N", 0.8333, 0.5, 0.237], ["N", 0.0, 0.8333, 0.237], ["N", 1.0, 0.3333, 0.237], ["H", 0.3333, 1.0, 0.2589], ["H", 0.1667, 0.1667, 0.2589], ["H", 0.3333, 0.5, 0.2589], ["H", 0.5, 0.8333, 0.2589], ["H", 0.6667, 0.6667, 0.2589], ["H", 0.6667, 0.1667, 0.2589], ["H", 0.8333, 0.5, 0.2589], ["H", 0.0, 0.8333, 0.2589], ["H", 1.0, 0.3333, 0.2589], ["O", 0.8839, 0.7454, 0.8426], ["O", 0.7655, 0.5231, 0.7192], ["O", 0.9459, 0.1279, 0.7114], ["O", 0.0634, 0.8045, 0.7018], ["Al", 0.9027, 0.131, 0.8123], ["O", 0.3355, 0.4848, 0.683], ["Si", 0.6773, 0.0093, 0.6532], ["N", 0.1002, 0.4619, 0.9147], ["O", 0.9399, 0.9751, 0.8108], ["O", 0.8365, 0.723, 0.6407], ["Al", 0.882, 0.0351, 0.746], ["O", 0.9313, 0.731, 0.7522], ["O", 0.2725, 0.8933, 0.8543], ["O", 0.6054, 0.293, 0.6382], ["Al", 0.2063, 0.5795, 0.882], ["Si", 0.8137, 0.5693, 0.7523], ["Si", 0.6539, 0.3577, 0.7111], ["O", 0.1261, 0.9201, 0.812], ["Al", 0.3155, 0.0043, 0.9424], ["O", 0.35, 0.9128, 0.6897], ["O", 0.74, 0.1985, 0.9145], ["O", 0.5051, 0.0644, 0.9617], ["Al", 0.9957, 0.3779, 0.8417], ["O", 0.3522, 0.1034, 0.7681], ["N", 0.6387, 0.5409, 0.8759], ["Al", 0.0799, 0.0659, 0.7835], ["O", 0.691, 0.5637, 0.7731], ["Al", 0.7619, 0.5744, 0.8445], ["O", 0.233, 0.7316, 0.9024], ["O", 0.5673, 0.306, 0.7401], ["O", 0.8773, 0.3068, 0.8705], ["O", 0.3797, 0.1322, 0.8271], ["Al", 0.8333, 0.8093, 0.9473], ["O", 0.1975, 0.8512, 0.7497], ["N", 0.5056, 0.7706, 0.725], ["O", 0.1455, 0.3032, 0.9601], ["O", 0.5472, 0.3441, 0.9206], ["Si", 0.5369, 0.5242, 0.7822], ["O", 0.5791, 0.9005, 0.9295], ["O", 0.1678, 0.8932, 0.6465], ["N", 0.066, 0.0066, 0.8624], ["Al", 0.1571, 0.3332, 0.9239], ["Si", 0.0636, 0.8495, 0.7345], ["O", 0.3499, 0.91, 0.7983], ["O", 0.7476, 0.0869, 0.7428], ["Si", 0.8407, 0.5146, 0.9483], ["O", 0.4853, 0.8063, 0.834], ["O", 0.6219, 0.8767, 0.7876], ["O", 0.9706, 0.9599, 0.9606], ["O", 0.1537, 0.0758, 0.6881], ["Al", 0.6786, 0.7808, 0.7087], ["O", 0.4224, 0.0262, 0.9115], ["Al", 0.278, 0.9039, 0.8908], ["O", 0.1738, 0.6476, 0.6659], ["O", 0.7475, 0.0537, 0.8315], ["O", 0.2033, 0.2899, 0.7205], ["O", 0.2094, 0.2062, 0.8024], ["Si", 0.3906, 0.6335, 0.7466], ["Si", 0.4668, 0.5741, 0.6624], ["O", 0.8134, 0.1504, 0.6432], ["O", 0.4738, 0.9652, 0.746], ["O", 0.7224, 0.8873, 0.6422], ["O", 0.3252, 0.3132, 0.8529], ["Si", 0.2844, 0.9606, 0.8238], ["Si", 0.7987, 0.3725, 0.7976], ["Al", 0.6981, 0.1858, 0.8754], ["Al", 0.5162, 0.2442, 0.7735], ["Al", 0.4266, 0.4626, 0.8805], ["O", 0.6572, 0.0031, 0.6888], ["O", 0.4743, 0.3642, 0.7975], ["O", 0.6943, 0.8387, 0.8649], ["Al", 0.1846, 0.7996, 0.6784], ["O", 0.7525, 0.8608, 0.7419], ["O", 0.6002, 0.655, 0.6822], ["O", 0.6472, 0.2409, 0.7922], ["O", 0.5664, 0.6627, 0.9165], ["O", 0.3462, 0.5556, 0.8759], ["Al", 0.5805, 0.0559, 0.9278], ["N", 0.2212, 0.8254, 0.9587], ["O", 0.5346, 0.3384, 0.6874], ["O", 0.3681, 0.6822, 0.7787], ["N", 0.0614, 0.0088, 0.7429], ["O", 0.7402, 0.2805, 0.7024], ["O", 0.9666, 0.1401, 0.7759], ["Al", 0.6986, 0.7299, 0.8898], ["Al", 0.1756, 0.6597, 0.9379], ["Al", 0.4729, 0.9057, 0.7085], ["O", 0.4899, 0.4576, 0.6424], ["O", 0.452, 0.6686, 0.6377], ["O", 0.8612, 0.4693, 0.7686], ["Si", 0.2096, 0.4261, 0.7057], ["O", 0.6699, 0.7849, 0.9631], ["Si", 0.9965, 0.9039, 0.8342], ["O", 0.5323, 0.973, 0.6394], ["O", 0.3392, 0.1775, 0.9566], ["O", 0.4547, 0.5299, 0.7542], ["O", 0.242, 0.5401, 0.7307], ["Si", 0.6662, 0.4175, 0.8959], ["O", 0.8408, 0.8718, 0.6891], ["O", 0.1769, 0.4446, 0.6356], ["O", 0.5298, 0.6183, 0.808], ["O", 0.9035, 0.3177, 0.8087], ["O", 0.7276, 0.3751, 0.9644], ["O", 0.0682, 0.3945, 0.6882], ["N", 0.3215, 0.1794, 0.6431], ["Si", 0.097, 0.1263, 0.7146], ["Si", 0.4945, 0.748, 0.8031], ["Si", 0.0867, 0.4837, 0.6581], ["O", 0.8612, 0.8342, 0.91], ["Si", 0.3448, 0.2547, 0.821], ["O", 0.3374, 0.3674, 0.9147], ["Al", 0.1258, 0.191, 0.8627], ["O", 0.8297, 0.6528, 0.9605], ["O", 0.5857, 0.0089, 0.8726], ["O", 0.9467, 0.4544, 0.6414], ["Al", 0.6162, 0.9165, 0.7528], ["Si", 0.3426, 0.9546, 0.765], ["O", 0.1761, 0.96, 0.913], ["N", 0.8292, 0.489, 0.9123], ["O", 0.008, 0.9992, 0.6421], ["O", 0.6352, 0.3016, 0.8719], ["Al", 0.907, 0.3703, 0.9063], ["Al", 0.0391, 0.9861, 0.9011], ["Si", 0.4239, 0.3358, 0.9402], ["Si", 0.4863, 0.3076, 0.6544], ["Si", 0.6298, 0.9254, 0.8503], ["Al", 0.795, 0.1625, 0.7086], ["O", 0.7911, 0.4697, 0.8229], ["O", 0.3776, 0.6702, 0.9566], ["O", 0.9988, 0.5473, 0.9601], ["O", 0.4794, 0.4574, 0.9633], ["O", 0.039, 0.2424, 0.8388], ["Si", 0.1728, 0.0426, 0.6555], ["O", 0.0834, 0.1783, 0.9011], ["Si", 0.5337, 0.7487, 0.9403], ["Si", 0.8498, 0.8583, 0.6556], ["O", 0.1086, 0.5436, 0.8513]]}, "structure_after_r2scan": {"lattice_angstrom": [[9.567, 5.524, 0.0], [-9.567, 5.524, 0.0], [0.0, 0.0, 46.533]], "sites_fractional": [["Ga", 0.9908, 0.4958, 0.6039], ["Ga", 0.1675, 0.8384, 0.6052], ["Ga", 0.9973, 0.0024, 0.6], ["Ga", 0.1626, 0.3443, 0.6026], ["Ga", 0.3371, 0.6573, 0.6066], ["Ga", 0.3329, 0.1709, 0.6025], ["Ga", 0.4963, 0.4971, 0.6012], ["Ga", 0.6579, 0.8297, 0.6025], ["Ga", 0.5014, 0.9996, 0.6021], ["Ga", 0.6619, 0.3311, 0.6019], ["Ga", 0.8322, 0.672, 0.6032], ["Ga", 0.8308, 0.169, 0.6034], ["N", 0.1682, 0.6683, 0.5933], ["N", 0.333, 0.0013, 0.5902], ["N", 0.1635, 0.1726, 0.5898], ["N", 0.3334, 0.498, 0.5876], ["N", 0.4943, 0.8292, 0.5885], ["N", 0.4964, 0.3332, 0.5874], ["N", 0.6631, 0.6664, 0.5894], ["N", 0.8291, 0.9991, 0.5889], ["N", 0.666, 0.1674, 0.5883], ["N", 0.8285, 0.5036, 0.5898], ["N", 0.0031, 0.8362, 0.5891], ["N", 0.9926, 0.3319, 0.5882], ["Ga", 0.1681, 0.6673, 0.549], ["Ga", 0.3334, 0.9998, 0.5477], ["Ga", 0.1669, 0.1687, 0.5473], ["Ga", 0.3335, 0.5004, 0.5467], ["Ga", 0.4989, 0.8321, 0.5473], ["Ga", 0.4996, 0.3334, 0.5464], ["Ga", 0.6662, 0.6668, 0.5472], ["Ga", 0.8323, 0.0004, 0.547], ["Ga", 0.667, 0.1667, 0.547], ["Ga", 0.8327, 0.5005, 0.5476], ["Ga", 0.0009, 0.8331, 0.5471], ["Ga", 0.9987, 0.3326, 0.547], ["N", 0.0, 0.5, 0.5334], ["N", 0.1667, 0.8333, 0.5334], ["N", 0.0, 0.0, 0.5334], ["N", 0.1667, 0.3333, 0.5334], ["N", 0.3333, 0.6667, 0.5334], ["N", 0.3333, 0.1667, 0.5334], ["N", 0.5, 0.5, 0.5334], ["N", 0.6667, 0.8333, 0.5334], ["N", 0.5, 0.0, 0.5334], ["N", 0.6667, 0.3333, 0.5334], ["N", 0.8333, 0.6667, 0.5334], ["N", 0.8333, 0.1667, 0.5334], ["Ga", 0.0, 0.5, 0.4913], ["Ga", 0.1667, 0.8333, 0.4913], ["Ga", 0.0, 0.0, 0.4913], ["Ga", 0.1667, 0.3333, 0.4913], ["Ga", 0.3333, 0.6667, 0.4913], ["Ga", 0.3333, 0.1667, 0.4913], ["Ga", 0.5, 0.5, 0.4913], ["Ga", 0.6667, 0.8333, 0.4913], ["Ga", 0.5, 0.0, 0.4913], ["Ga", 0.6667, 0.3333, 0.4913], ["Ga", 0.8333, 0.6667, 0.4913], ["Ga", 0.8333, 0.1667, 0.4913], ["N", 0.1667, 0.6667, 0.4776], ["N", 0.3333, 1.0, 0.4776], ["N", 0.1667, 0.1667, 0.4776], ["N", 0.3333, 0.5, 0.4776], ["N", 0.5, 0.8333, 0.4776], ["N", 0.5, 0.3333, 0.4776], ["N", 0.6667, 0.6667, 0.4776], ["N", 0.8333, 1.0, 0.4776], ["N", 0.6667, 0.1667, 0.4776], ["N", 0.8333, 0.5, 0.4776], ["N", 0.0, 0.8333, 0.4776], ["N", 1.0, 0.3333, 0.4776], ["Ga", 0.1667, 0.6667, 0.4355], ["Ga", 0.3333, 1.0, 0.4355], ["Ga", 0.1667, 0.1667, 0.4355], ["Ga", 0.3333, 0.5, 0.4355], ["Ga", 0.5, 0.8333, 0.4355], ["Ga", 0.5, 0.3333, 0.4355], ["Ga", 0.6667, 0.6667, 0.4355], ["Ga", 0.8333, 1.0, 0.4355], ["Ga", 0.6667, 0.1667, 0.4355], ["Ga", 0.8333, 0.5, 0.4355], ["Ga", 0.0, 0.8333, 0.4355], ["Ga", 1.0, 0.3333, 0.4355], ["N", 0.0, 0.5, 0.4218], ["N", 0.1667, 0.8333, 0.4218], ["N", 0.0, 0.0, 0.4218], ["N", 0.1667, 0.3333, 0.4218], ["N", 0.3333, 0.6667, 0.4218], ["N", 0.3333, 0.1667, 0.4218], ["N", 0.5, 0.5, 0.4218], ["N", 0.6667, 0.8333, 0.4218], ["N", 0.5, 0.0, 0.4218], ["N", 0.6667, 0.3333, 0.4218], ["N", 0.8333, 0.6667, 0.4218], ["N", 0.8333, 0.1667, 0.4218], ["Ga", 0.0, 0.5, 0.3797], ["Ga", 0.1667, 0.8333, 0.3797], ["Ga", 0.0, 0.0, 0.3797], ["Ga", 0.1667, 0.3333, 0.3797], ["Ga", 0.3333, 0.6667, 0.3797], ["Ga", 0.3333, 0.1667, 0.3797], ["Ga", 0.5, 0.5, 0.3797], ["Ga", 0.6667, 0.8333, 0.3797], ["Ga", 0.5, 0.0, 0.3797], ["Ga", 0.6667, 0.3333, 0.3797], ["Ga", 0.8333, 0.6667, 0.3797], ["Ga", 0.8333, 0.1667, 0.3797], ["N", 0.1667, 0.6667, 0.366], ["N", 0.3333, 1.0, 0.366], ["N", 0.1667, 0.1667, 0.366], ["N", 0.3333, 0.5, 0.366], ["N", 0.5, 0.8333, 0.366], ["N", 0.5, 0.3333, 0.366], ["N", 0.6667, 0.6667, 0.366], ["N", 0.8333, 1.0, 0.366], ["N", 0.6667, 0.1667, 0.366], ["N", 0.8333, 0.5, 0.366], ["N", 0.0, 0.8333, 0.366], ["N", 1.0, 0.3333, 0.366], ["H", 0.3333, 1.0, 0.344], ["H", 0.1667, 0.1667, 0.344], ["H", 0.3333, 0.5, 0.344], ["H", 0.5, 0.8333, 0.344], ["H", 0.6667, 0.6667, 0.344], ["H", 0.6667, 0.1667, 0.344], ["H", 0.8333, 0.5, 0.344], ["H", 0.0, 0.8333, 0.344], ["H", 1.0, 0.3333, 0.344], ["Ga", 0.0022, 0.5053, 0.0003], ["Ga", 0.1727, 0.8283, 0.9964], ["Ga", 0.0057, 0.9987, 0.9983], ["Ga", 0.1692, 0.3329, 0.9978], ["Ga", 0.3418, 0.6689, 0.9974], ["Ga", 0.3362, 0.1688, 0.9994], ["Ga", 0.4997, 0.4952, 0.0011], ["Ga", 0.6687, 0.8309, 0.0023], ["Ga", 0.4983, 0.0044, 0.9982], ["Ga", 0.6718, 0.3356, 0.0014], ["Ga", 0.8361, 0.666, 0.0027], ["Ga", 0.8359, 0.167, 0.0066], ["N", 0.1737, 0.6631, 0.0133], ["N", 0.3328, 0.0017, 0.0134], ["N", 0.1684, 0.1663, 0.013], ["N", 0.3342, 0.5001, 0.0132], ["N", 0.5036, 0.8383, 0.0125], ["N", 0.5027, 0.3297, 0.0145], ["N", 0.667, 0.6629, 0.0149], ["N", 0.8368, 0.9997, 0.0138], ["N", 0.6689, 0.1667, 0.0142], ["N", 0.8384, 0.5027, 0.0158], ["N", 0.0056, 0.8319, 0.0134], ["N", 0.0023, 0.3365, 0.0129], ["Ga", 0.1684, 0.6672, 0.055], ["Ga", 0.3323, 0.0001, 0.0549], ["Ga", 0.1672, 0.1665, 0.055], ["Ga", 0.3329, 0.5005, 0.0551], ["Ga", 0.4991, 0.8339, 0.0551], ["Ga", 0.4995, 0.3321, 0.056], ["Ga", 0.6664, 0.6651, 0.0565], ["Ga", 0.8344, 0.9987, 0.0564], ["Ga", 0.6649, 0.1661, 0.0563], ["Ga", 0.8344, 0.5007, 0.0568], ["Ga", 0.0022, 0.8336, 0.0551], ["Ga", 0.0026, 0.3361, 0.0559], ["N", 0.0, 0.5, 0.0696], ["N", 0.1667, 0.8333, 0.0696], ["N", 0.0, 0.0, 0.0696], ["N", 0.1667, 0.3333, 0.0696], ["N", 0.3333, 0.6667, 0.0696], ["N", 0.3333, 0.1667, 0.0696], ["N", 0.5, 0.5, 0.0696], ["N", 0.6667, 0.8333, 0.0696], ["N", 0.5, 0.0, 0.0696], ["N", 0.6667, 0.3333, 0.0696], ["N", 0.8333, 0.6667, 0.0696], ["N", 0.8333, 0.1667, 0.0696], ["Ga", 0.0, 0.5, 0.1116], ["Ga", 0.1667, 0.8333, 0.1116], ["Ga", 0.0, 0.0, 0.1116], ["Ga", 0.1667, 0.3333, 0.1116], ["Ga", 0.3333, 0.6667, 0.1116], ["Ga", 0.3333, 0.1667, 0.1116], ["Ga", 0.5, 0.5, 0.1116], ["Ga", 0.6667, 0.8333, 0.1116], ["Ga", 0.5, 0.0, 0.1116], ["Ga", 0.6667, 0.3333, 0.1116], ["Ga", 0.8333, 0.6667, 0.1116], ["Ga", 0.8333, 0.1667, 0.1116], ["N", 0.1667, 0.6667, 0.1254], ["N", 0.3333, 1.0, 0.1254], ["N", 0.1667, 0.1667, 0.1254], ["N", 0.3333, 0.5, 0.1254], ["N", 0.5, 0.8333, 0.1254], ["N", 0.5, 0.3333, 0.1254], ["N", 0.6667, 0.6667, 0.1254], ["N", 0.8333, 1.0, 0.1254], ["N", 0.6667, 0.1667, 0.1254], ["N", 0.8333, 0.5, 0.1254], ["N", 0.0, 0.8333, 0.1254], ["N", 1.0, 0.3333, 0.1254], ["Ga", 0.1667, 0.6667, 0.1674], ["Ga", 0.3333, 1.0, 0.1674], ["Ga", 0.1667, 0.1667, 0.1674], ["Ga", 0.3333, 0.5, 0.1674], ["Ga", 0.5, 0.8333, 0.1674], ["Ga", 0.5, 0.3333, 0.1674], ["Ga", 0.6667, 0.6667, 0.1674], ["Ga", 0.8333, 1.0, 0.1674], ["Ga", 0.6667, 0.1667, 0.1674], ["Ga", 0.8333, 0.5, 0.1674], ["Ga", 0.0, 0.8333, 0.1674], ["Ga", 1.0, 0.3333, 0.1674], ["N", 0.0, 0.5, 0.1812], ["N", 0.1667, 0.8333, 0.1812], ["N", 0.0, 0.0, 0.1812], ["N", 0.1667, 0.3333, 0.1812], ["N", 0.3333, 0.6667, 0.1812], ["N", 0.3333, 0.1667, 0.1812], ["N", 0.5, 0.5, 0.1812], ["N", 0.6667, 0.8333, 0.1812], ["N", 0.5, 0.0, 0.1812], ["N", 0.6667, 0.3333, 0.1812], ["N", 0.8333, 0.6667, 0.1812], ["N", 0.8333, 0.1667, 0.1812], ["Ga", 0.0, 0.5, 0.2233], ["Ga", 0.1667, 0.8333, 0.2233], ["Ga", 0.0, 0.0, 0.2233], ["Ga", 0.1667, 0.3333, 0.2233], ["Ga", 0.3333, 0.6667, 0.2233], ["Ga", 0.3333, 0.1667, 0.2233], ["Ga", 0.5, 0.5, 0.2233], ["Ga", 0.6667, 0.8333, 0.2233], ["Ga", 0.5, 0.0, 0.2233], ["Ga", 0.6667, 0.3333, 0.2233], ["Ga", 0.8333, 0.6667, 0.2233], ["Ga", 0.8333, 0.1667, 0.2233], ["N", 0.1667, 0.6667, 0.237], ["N", 0.3333, 1.0, 0.237], ["N", 0.1667, 0.1667, 0.237], ["N", 0.3333, 0.5, 0.237], ["N", 0.5, 0.8333, 0.237], ["N", 0.5, 0.3333, 0.237], ["N", 0.6667, 0.6667, 0.237], ["N", 0.8333, 1.0, 0.237], ["N", 0.6667, 0.1667, 0.237], ["N", 0.8333, 0.5, 0.237], ["N", 0.0, 0.8333, 0.237], ["N", 1.0, 0.3333, 0.237], ["H", 0.3333, 1.0, 0.2589], ["H", 0.1667, 0.1667, 0.2589], ["H", 0.3333, 0.5, 0.2589], ["H", 0.5, 0.8333, 0.2589], ["H", 0.6667, 0.6667, 0.2589], ["H", 0.6667, 0.1667, 0.2589], ["H", 0.8333, 0.5, 0.2589], ["H", 0.0, 0.8333, 0.2589], ["H", 1.0, 0.3333, 0.2589], ["O", 0.8814, 0.7436, 0.8427], ["O", 0.7585, 0.5227, 0.7202], ["O", 0.9432, 0.1269, 0.7126], ["O", 0.0611, 0.803, 0.7024], ["Al", 0.9009, 0.1318, 0.8127], ["O", 0.3341, 0.4844, 0.6832], ["Si", 0.6763, 0.011, 0.6539], ["N", 0.0966, 0.4633, 0.9149], ["O", 0.9342, 0.9741, 0.8117], ["O", 0.8339, 0.7238, 0.6407], ["Al", 0.8795, 0.0313, 0.747], ["O", 0.929, 0.7294, 0.753], ["O", 0.2639, 0.8894, 0.8545], ["O", 0.6046, 0.2937, 0.6387], ["Al", 0.2044, 0.5803, 0.882], ["Si", 0.8095, 0.5686, 0.7534], ["Si", 0.6494, 0.3564, 0.7126], ["O", 0.1214, 0.9223, 0.8117], ["Al", 0.3121, 0.0019, 0.9425], ["O", 0.3485, 0.9101, 0.6904], ["O", 0.7376, 0.1983, 0.9146], ["O", 0.5014, 0.062, 0.9615], ["Al", 0.9948, 0.3785, 0.8418], ["O", 0.3497, 0.0982, 0.7686], ["N", 0.6343, 0.5401, 0.8756], ["Al", 0.0765, 0.0612, 0.7847], ["O", 0.6889, 0.5652, 0.7746], ["Al", 0.7573, 0.5735, 0.8443], ["O", 0.227, 0.7309, 0.9023], ["O", 0.5612, 0.3054, 0.7413], ["O", 0.8752, 0.3086, 0.8705], ["O", 0.3761, 0.1291, 0.8275], ["Al", 0.8322, 0.8105, 0.9472], ["O", 0.1947, 0.8463, 0.7501], ["N", 0.5041, 0.7661, 0.7253], ["O", 0.1424, 0.3045, 0.9604], ["O", 0.5429, 0.3427, 0.9203], ["Si", 0.5328, 0.52, 0.7833], ["O", 0.5776, 0.901, 0.9294], ["O", 0.1657, 0.8925, 0.647], ["N", 0.0636, 0.0059, 0.8628], ["Al", 0.1536, 0.3341, 0.9241], ["Si", 0.0614, 0.8473, 0.7353], ["O", 0.3428, 0.904, 0.799], ["O", 0.7427, 0.0803, 0.7441], ["Si", 0.8354, 0.5139, 0.9482], ["O", 0.4819, 0.8054, 0.8345], ["O", 0.621, 0.8667, 0.7884], ["O", 0.969, 0.9602, 0.9608], ["O", 0.1491, 0.0734, 0.6886], ["Al", 0.6768, 0.7758, 0.7095], ["O", 0.4177, 0.024, 0.9113], ["Al", 0.2715, 0.9029, 0.8909], ["O", 0.1732, 0.6484, 0.6658], ["O", 0.7432, 0.0544, 0.8312], ["O", 0.2015, 0.2884, 0.7204], ["O", 0.2067, 0.2041, 0.803], ["Si", 0.3888, 0.6299, 0.7472], ["Si", 0.4662, 0.5725, 0.6627], ["O", 0.8121, 0.151, 0.6433], ["O", 0.4701, 0.9574, 0.7471], ["O", 0.7208, 0.8883, 0.6428], ["O", 0.3225, 0.3119, 0.8535], ["Si", 0.2783, 0.9577, 0.8241], ["Si", 0.7958, 0.3709, 0.7982], ["Al", 0.6966, 0.1858, 0.8751], ["Al", 0.5122, 0.2394, 0.7745], ["Al", 0.4232, 0.4617, 0.8806], ["O", 0.6549, 0.004, 0.6894], ["O", 0.4717, 0.36, 0.7983], ["O", 0.6935, 0.8396, 0.8647], ["Al", 0.1826, 0.7988, 0.6791], ["O", 0.7511, 0.8571, 0.7424], ["O", 0.5996, 0.6528, 0.6825], ["O", 0.6449, 0.2382, 0.7928], ["O", 0.5677, 0.6644, 0.9169], ["O", 0.3457, 0.5579, 0.8767], ["Al", 0.5763, 0.055, 0.9274], ["N", 0.2178, 0.8224, 0.9586], ["O", 0.5312, 0.3345, 0.6882], ["O", 0.3656, 0.6795, 0.7792], ["N", 0.0603, 0.0071, 0.7435], ["O", 0.7373, 0.2797, 0.7045], ["O", 0.9651, 0.1381, 0.7765], ["Al", 0.6965, 0.7304, 0.8898], ["Al", 0.164, 0.6572, 0.9373], ["Al", 0.4702, 0.9017, 0.7095], ["O", 0.4881, 0.4553, 0.6428], ["O", 0.4526, 0.6662, 0.6376], ["O", 0.8561, 0.4669, 0.769], ["Si", 0.2084, 0.4252, 0.706], ["O", 0.6715, 0.7894, 0.9633], ["Si", 0.9919, 0.9033, 0.8348], ["O", 0.5319, 0.9743, 0.6396], ["O", 0.3371, 0.1769, 0.9568], ["O", 0.4513, 0.5255, 0.7551], ["O", 0.2401, 0.5376, 0.7313], ["Si", 0.6619, 0.417, 0.8958], ["O", 0.8384, 0.8705, 0.6896], ["O", 0.176, 0.4449, 0.6356], ["O", 0.5209, 0.61, 0.8094], ["O", 0.9024, 0.3178, 0.8088], ["O", 0.7222, 0.375, 0.9643], ["O", 0.0679, 0.395, 0.6883], ["N", 0.3192, 0.1782, 0.6436], ["Si", 0.0942, 0.1244, 0.7154], ["Si", 0.4902, 0.7423, 0.8041], ["Si", 0.0863, 0.4841, 0.6584], ["O", 0.8591, 0.8347, 0.9099], ["Si", 0.3415, 0.2521, 0.8217], ["O", 0.3338, 0.3678, 0.9151], ["Al", 0.1222, 0.1897, 0.8632], ["O", 0.8261, 0.6528, 0.9605], ["O", 0.584, 0.0088, 0.8728], ["O", 0.946, 0.4544, 0.6418], ["Al", 0.6136, 0.909, 0.7539], ["Si", 0.3391, 0.9489, 0.7657], ["O", 0.1724, 0.96, 0.9135], ["N", 0.8252, 0.4897, 0.9122], ["O", 0.0058, 0.9984, 0.6425], ["O", 0.6315, 0.3, 0.8721], ["Al", 0.9038, 0.3711, 0.9063], ["Al", 0.0367, 0.9872, 0.9014], ["Si", 0.4204, 0.3349, 0.9402], ["Si", 0.4846, 0.3056, 0.6552], ["Si", 0.6275, 0.9256, 0.8502], ["Al", 0.7896, 0.1592, 0.7103], ["O", 0.7881, 0.4679, 0.8235], ["O", 0.3824, 0.6705, 0.9574], ["O", 0.9933, 0.5458, 0.9602], ["O", 0.4782, 0.4564, 0.9633], ["O", 0.0362, 0.2419, 0.8394], ["Si", 0.1701, 0.0414, 0.6561], ["O", 0.0799, 0.1783, 0.9015], ["Si", 0.5348, 0.7504, 0.9406], ["Si", 0.8473, 0.8581, 0.6561], ["O", 0.1087, 0.5442, 0.8511]]}, "definitions": "The barrier for holes is the channel's valence edge less the insulator's, and that for electrons is the insulator's conduction edge less the channel's. By our own rule, the glass's valence edge passes over one filled level for every 20 anions, which in oxides usually puts it 0.2 to 0.7 eV under the highest, and with nitrogen can put it further. Its conduction edge passes over up to as many empty levels that are spread over fewer than ten atoms.", "run_times": ["r²SCAN and HSE06 on the channel's crystal (4 atoms): 11 s on 16 vCPUs (Intel Xeon).", "melt, quench and vibrations of the glass with PET-MAD, 6 runs (123 atoms): 2,632 to 2,763 s each on 4 vCPUs (AMD EPYC).", "r²SCAN relaxation of the glass in the DFT code, 6 runs (123 atoms): 181 to 323 s each on 16 vCPUs (AMD EPYC, Intel Xeon).", "levels of the glass in the DFT code, once with HSE06 and twice with dielectric-dependent PBE0, 6 runs (123 atoms): 155 to 327 s each on 16 vCPUs (AMD EPYC).", "melt and quench of the insulator on the channel with PET-MAD, 10 runs (305 atoms): 1,427 to 2,231 s each on 16 vCPUs (AMD EPYC).", "r²SCAN relaxation of the stack in the DFT code, 10 runs (395 atoms): 402 to 655 s each on 16 vCPUs (AMD EPYC, Intel Xeon)."]}